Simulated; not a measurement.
{"formula": "WTeSe", "space_group": "P-6m2", "property": "Pockels effect", "method": {"name": "r²SCAN perturbation theory for χ⁽²⁾, the Raman tensors and the Born charges, and r²SCAN+rVV10 finite displacements for the vibrations at Γ, in a clamped cell at 0 K and at low optical frequency", "program": "The DFT code, with our own scripts for combining those by Veithen, Gonze and Ghosez's formula", "known_error": "The error of these figures isn't known, since our tests against measurement counted no such run."}, "notes": ["If spin–orbit coupling, which this response leaves out, makes the real gap narrower than r²SCAN's is without it, the electrons' response is probably larger, and if it closes or inverts the gap these values don't hold.", "The remaining notes are on the crystal's structure and ground state.", "The ground state's two gaps alone don't show whether spin–orbit coupling has inverted the bands.", "Without spin–orbit coupling, a narrow gap in r²SCAN+rVV10 of a compound of Sb, Te, Hg or Tl can be too wide as well as too narrow.", "With spin–orbit coupling a gap in r²SCAN+rVV10 is usually too narrow, unless the bands are inverted, so it needn't be nearer the real one than the gap without."], "caution": "Some of these results are doubtful; see the notes after them.", "values": {"largest_r_pm_per_V": null, "largest_n3r_pm_per_V": null, "largest_n3r_over_the_permittivity_along_the_field_pm_per_V": null}, "structure": {"cell": {"a": 3.412, "c": 13.705}, "sites": [["W", "1a", 0, 0, 0], ["W", "1d", "1/3", "2/3", 0.5], ["Te", "2g", 0, 0, 0.365], ["Se", "2h", "1/3", "2/3", 0.1188]], "relaxed_in": "r²SCAN+rVV10", "starting_structure": "a calculated one from the Alexandria database"}, "ground_state": {"method": "r²SCAN+rVV10", "program": "dft", "energy_above_hull_meV_per_atom": 49, "magnetic_order": "none"}, "notes_on_the_results": {"notes": ["This run failed a check, so its figures are only in these notes, as calculated, and aren't given as values. In r²SCAN+rVV10 the least direct gap is only 0.63 eV, under our limit of 0.7 eV, below which a response of third order depends strongly on the gap, and may not be converged.", "The electrons' response keeps r²SCAN's own gap, which is about 1.1 eV on its k-mesh, though a mesh can miss the band edges. The cell is clamped, as above its acoustic resonances, so the part that a piezoelectric strain adds is left out.", "r in pm/V, with its electrons' and its ions' parts in brackets, and x along a and z along c: r₂₂ = +0.36 (+0.35, +0.01), and symmetry gives the rest.", "The largest coefficient for any polarisation of the light and direction of the field is 0.36 pm/V, for light polarised along a and a field at θ = 90° from z and φ = 90° from x. The clamped permittivity along that field is 17.3.", "Of that coefficient, taken as positive, the electrons give +0.35 pm/V and the ions +0.01. The ions' largest parts come from the vibrations at 237 cm⁻¹ (+0.05 pm/V, with its kinetic energy 54% on Se and 46% on W) and 202 cm⁻¹ (−0.04 pm/V, with 58% on W and 42% on Te).", "The electrons' refractive index n at low frequency is 4.077 for light polarised across c and 2.709 along it. A field E changes the refractive index n by −n³rE/2.", "The product n³r reaches 24.7 pm/V, for about the same light and field as r.", "The ratio of n³r to the clamped permittivity along the field reaches 1.44 pm/V, for light polarised along a and a field at θ = 60° from z and φ = 90° from x. There n is 4.077, the clamped permittivity is 14.8, and r is 0.32 pm/V, of which the electrons give +0.31 pm/V and the ions +0.01. The ions' largest parts come from the vibrations at 237 cm⁻¹ (+0.04 pm/V, with its kinetic energy 54% on Se and 46% on W) and 202 cm⁻¹ (−0.03 pm/V, with 58% on W and 42% on Te).", "The remaining notes are on the crystal's structure and ground state.", "Another structure of this formula, one from Alexandria in space group C2/m, lies 34 meV per atom below the crystal."]}, "run_times": {"this_property": ["r²SCAN DFPT Raman tensors and χ⁽²⁾ with their ground state (6 atoms, 98 k-points, 1,024-point k-mesh for the density and further k-points of its own for the field's response): 6.1 min on 16 vCPUs (Intel Xeon).", "r²SCAN+rVV10 finite-difference Γ-point phonons with their ground state (6 atoms, 363 k-points): 2.2 min on 16 vCPUs (Intel Xeon).", "r²SCAN DFPT permittivity and Born charges with their ground state (6 atoms, 363 k-points, 900-point k-mesh for the density and further k-points of its own for the field's response): 54 s on 16 vCPUs (Intel Xeon).", "Together these used 2.5 vCPU-hours."]}}